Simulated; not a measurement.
{"property": "hyperfine couplings of a paramagnetic defect, as ESR and ENDOR would see them", "host": "rutile SnO₂", "formula": "SnO2", "defect": "Al on a site of Sn", "symbol": "Al_Sn", "charge": 1, "spin_S": "1", "method": "Every coupling is calculated by DFT, and not measured, in the plane-wave PAW program VASP 6.6.1 (a patched build), with the tensors as in Szász, Hornos, Marsman and Gali (Phys. Rev. B 88, 075202). Each is under its method's name: the screened hybrid HSE06; DD-PBE0, an unscreened hybrid with a share of 1/ε∞ = 0.243 of exact exchange (with ε∞ from r²SCAN in our DFT code); the meta-GGA r²SCAN; or the GGA PBEsol. With less exact exchange a trapped carrier tends to spread further. The cell has 120 sites, on r²SCAN's lattice from our DFT code, with the Γ point alone, a cutoff of 400 eV and the PAW files Al_GW, O and Sn_d_GW. The starting structure and the spin came from an earlier search over sites, shapes and spins, in r²SCAN and HSE06 in our DFT code. HSE06 relaxed it at that spin, aiming at forces under 0.05 eV/Å. Each method was then made self-consistent at that one structure and spin, from HSE06's orbitals. The contact term includes VASP's perturbative term for the core's polarisation at O, which VASP finds with a GGA's potential in every method. It leaves out the frozen core's polarisation at Al and Sn. No zero-field splitting is given, since this method can't give one for spins on heavier atoms or on separate anions. The calculation is scalar-relativistic, with no spin–orbit coupling, and so has no g shift and no orbital term. It has no vibrations either. Nuclear spins, moments and abundances are from EasySpin's table, after Stone (IAEA INDC(NDS)-0658 and 0650).", "lab_check": "For nuclei other than transition-metal guests' own, the method passed its check against 73 measured couplings of 45 centres: HSE06's median error in a coupling's size was 7%, with 65 within 30%. DD-PBE0's was 7%, r²SCAN's 10% and PBEsol's 19%. HSE06's median error in 16 measured quadrupole couplings' sizes was 8%, and 58 of 71 centres had the point group of their source's model. Signs weren't checked, and many of the measured values were read from abstracts or from others' tables. Another 8 measured centres have no finished calculation.", "known_error": "In tests in HSE06 on a few centres, the largest coupling of the atom with the most spin changed by up to 7% in a cell twice as large (5 centres, in SiC, AlN, Si₃N₄ and HfO₂), by up to 3% with a higher cutoff and finer grids (9 centres), and by under 1% when relaxed further (10). In the first two of those tests, weaker couplings changed by up to 11% and 6%. All of those were at the Γ point. For five more centres in smaller cells of InGaZnO₄, In₂O₃ and ZnO, three of them at a mean-value point, the higher cutoff and finer grids changed none by over 4%. In narrower gaps the spin reaches further, and the errors are larger: for Se⁺ in Si, in PBEsol, 512 sites on a mesh changed the nearest Si's coupling by about 20%, and a weaker one by over a factor of two. Each PAW file was tested on a few small radicals or free ions, against all-electron X2C in PySCF in the same functional, with the coupling's operator by our own code. Each isotope below has VASP's error in a for the worst test with s-like spin, and for the worst with pure p or d spin, whose a comes from polarisation alone, where there was such a test. Those errors are percentages of the all-electron HSE06 value, and a positive one lies on the side away from zero. With p or d spin, much of r²SCAN's and PBEsol's difference from HSE06 in a is this error in the core's treatment, so b and the atoms' spins compare the functionals more fairly. The field gradients weren't tested in that way. Quadrupole couplings of B, Zn, Ga, Ge and In may be somewhat off. Searching 61 defects again, with three times the random moves, found a lower state at 7 of their 183 stable charges (4%).", "definitions": "Couplings are for H = S·A·I, with the state's whole spin S, and include the sign of the isotope's magnetic moment. The isotropic part a is the contact term. The axial part b is half of the dipolar principal value of largest size, so an axial tensor has a + 2b along its axis and a − b across it. At g = 2, 28.0 MHz splits a line by 1 mT. Vzz is the electric field gradient's principal value of largest size, and η is |Vxx − Vyy|/|Vzz|. In the methods other than HSE06, b and Vzz are from the principal values whose axes lie nearest to HSE06's. An atom's spin is the net spin, in electrons, of all the space that is nearer to it than to any other atom, so a vacancy's is shared among its neighbours. The parts by angular momentum are those within its PAW sphere, which misses much of a diffuse orbital and can take in some of a neighbour's. Places are in Å from the defect's middle. They and the axes are in the Cartesian frame of the primitive cell below. A small v is a vacancy.", "notes": ["In PBEsol a level is partly filled, or a filled one lies above an empty one, so there the state isn't a gapped ground state at this spin.", "The quadrupole coupling of Al may be somewhat too small, through its PAW file."], "structure_in_HSE06": {"in_words": "One Al lies on a 6-fold site of Sn, with 6 O at 1.84 to 2.10 Å.", "atoms_as_element_x_y_z_spin": ["Al 0.00 0.00 0.00 -0.01", "O 1.20 1.38 0.11 0.03", "O 0.70 -0.96 -1.42 0.02", "O -1.08 0.81 -1.38 0.04", "O 0.66 -0.94 1.57 0.03", "O -1.09 0.88 1.55 0.91", "O -1.57 -1.39 0.10 0.90"]}, "spin_on_all_atoms_by_element": {"HSE06": {"Al": -0.01, "O": 2.04, "Sn": -0.03}, "DD-PBE0": {"Al": -0.01, "O": 2.04, "Sn": -0.03}, "r²SCAN": {"Al": -0.01, "O": 2.06, "Sn": -0.04}, "PBEsol": {"Al": -0.01, "O": 2.06, "Sn": -0.05}}, "isotopes": {"²⁷Al": {"I": "5/2", "γ/2π_MHz/T": 11.103, "Q_barn": 0.1466, "natural_abundance_percent": 100.0, "tests_on_radicals": {"with s-like spin": {"all_electron_a_in_HSE06_MHz": 640, "VASP's_error_percent": {"HSE06": -1, "r²SCAN": -5, "PBEsol": 0}}, "with pure p spin": {"all_electron_a_in_HSE06_MHz": -118, "VASP's_error_percent": {"HSE06": 4, "r²SCAN": 11, "PBEsol": -4}}, "VASP's_error_in_b_in_HSE06_percent": 0}}, "¹⁷O": {"I": "5/2", "γ/2π_MHz/T": -5.774, "Q_barn": -0.0256, "natural_abundance_percent": 0.038, "tests_on_radicals": {"with s-like spin": {"all_electron_a_in_HSE06_MHz": -275, "VASP's_error_percent": {"HSE06": 3, "r²SCAN": 15, "PBEsol": 6}}, "with pure p spin": {"all_electron_a_in_HSE06_MHz": -58.8, "VASP's_error_percent": {"HSE06": 5, "r²SCAN": 69, "PBEsol": 19}}, "VASP's_error_in_b_in_HSE06_percent": 2}}, "¹¹⁹Sn": {"I": "1/2", "γ/2π_MHz/T": -15.966, "natural_abundance_percent": 8.59, "tests_on_radicals": {"with s-like spin": {"all_electron_a_in_HSE06_MHz": -4108, "VASP's_error_percent": {"HSE06": -2, "r²SCAN": -3, "PBEsol": 4}}, "with pure p spin": {"all_electron_a_in_HSE06_MHz": -1134, "VASP's_error_percent": {"HSE06": -9, "r²SCAN": -22, "PBEsol": 8}}, "VASP's_error_in_b_in_HSE06_percent": 0}}}, "about_the_shells": "No symmetry was imposed on the runs. The approximate point group has those of the crystal's operations that keep the nearby atoms within 0.07 Å (0.2 Å in a flexible network, if its bonds match), and the main spins and their couplings within 15%, in HSE06 or on a mesh if one was run. Spins and tensors are averaged over it, since the supercell and its k-point often have less symmetry than the defect. Where they split like nuclei by more than that, the group found is too low. A shell is the nuclei of one element that lie about as far from the defect's middle and whose principal values match within about 5% of the largest, by symmetry or by chance. Its values are their mean, and its place, neighbours and axis are those of one of them. Only the defect's own atoms, those with the most spin and the most strongly coupled are given, and none that lies nearly as close to the defect's image in the next cell. The values are for one frozen structure, whose spin can be gathered on fewer atoms than ESR finds. A real centre that hops or tunnels between like distortions shows their average, and one on another of the host's sites may differ.", "approximate_point_group": "C1", "shells": [{"nucleus": "²⁷Al", "count": 1, "role": "the defect's own", "place_Å": "0.00 0.00 0.00", "from_the_nearest_atom_with_the_most_spin_Å": 2.09, "neighbours": "6 O at 1.84 to 2.10 Å", "spin_on_each_atom": {"HSE06": -0.014, "DD-PBE0": -0.014, "r²SCAN": -0.015, "PBEsol": -0.01}, "spin_in_its_sphere_in_HSE06": {"s": -0.003, "p": -0.006, "d": -0.003}, "isotropic_a_MHz": {"HSE06": -12.7, "DD-PBE0": -12.6, "r²SCAN": -13.3, "PBEsol": -10.8}, "axial_b_MHz": {"HSE06": -0.47, "DD-PBE0": -0.47, "r²SCAN": -0.34, "PBEsol": -0.23}, "principal_values_in_HSE06_MHz": [-13.6, -12.4, -12.1], "axis_of_b_in_HSE06": "-0.54 0.62 -0.57", "quadrupole_coupling_eQVzz/h_MHz": {"HSE06": 4.06, "DD-PBE0": 4.05, "r²SCAN": 3.53, "PBEsol": 3.17}, "η_in_HSE06": 0.82}, {"nucleus": "¹⁷O", "count": 2, "role": "the one with the most spin in HSE06", "place_Å": "-1.09 0.88 1.55", "neighbours": "1 Al at 2.09 Å and 2 Sn at 2.21 to 2.23 Å", "spin_on_each_atom": {"HSE06": 0.904, "DD-PBE0": 0.902, "r²SCAN": 0.775, "PBEsol": 0.535}, "spin_in_its_sphere_in_HSE06": {"s": 0.013, "p": 0.72}, "isotropic_a_MHz": {"HSE06": -27.0, "DD-PBE0": -26.6, "r²SCAN": -46.9, "PBEsol": -10.8}, "core's_part_of_a_in_HSE06_MHz": 57.2, "axial_b_MHz": {"HSE06": -65.2, "DD-PBE0": -65.1, "r²SCAN": -56.2, "PBEsol": -36.1}, "principal_values_in_HSE06_MHz": [-157, 39.3, 37.1], "axis_of_b_in_HSE06": "0.69 0.72 0.03", "quadrupole_coupling_eQVzz/h_MHz": {"HSE06": -13.3, "DD-PBE0": -13.3, "r²SCAN": -10.5, "PBEsol": -4.15}, "η_in_HSE06": 0.09}, {"nucleus": "¹¹⁹Sn", "count": 2, "place_Å": "-2.63 -2.48 -1.56", "from_the_nearest_atom_with_the_most_spin_Å": 2.25, "neighbours": "6 O at 2.03 to 2.25 Å", "spin_on_each_atom": {"HSE06": -0.006, "DD-PBE0": -0.006, "r²SCAN": -0.007, "PBEsol": -0.005}, "spin_in_its_sphere_in_HSE06": {"s": -0.003, "p": -0.005, "d": -0.003, "f": 0.001}, "isotropic_a_MHz": {"HSE06": 51.7, "DD-PBE0": 52.0, "r²SCAN": 61.6, "PBEsol": 74.6}, "axial_b_MHz": {"HSE06": 2.46, "DD-PBE0": 2.41, "r²SCAN": 2.42, "PBEsol": 1.56}, "principal_values_in_HSE06_MHz": [56.6, 50.2, 48.3], "axis_of_b_in_HSE06": "0.49 0.57 0.66"}, {"nucleus": "¹¹⁹Sn", "count": 1, "place_Å": "-0.13 -0.14 3.29", "from_the_nearest_atom_with_the_most_spin_Å": 2.23, "neighbours": "6 O at 2.03 to 2.23 Å", "spin_on_each_atom": {"HSE06": -0.006, "DD-PBE0": -0.006, "r²SCAN": -0.007, "PBEsol": -0.006}, "spin_in_its_sphere_in_HSE06": {"s": -0.003, "p": -0.006, "d": -0.002, "f": 0.001}, "isotropic_a_MHz": {"HSE06": 50.4, "DD-PBE0": 50.5, "r²SCAN": 62.6, "PBEsol": 81.7}, "axial_b_MHz": {"HSE06": 2.86, "DD-PBE0": 2.82, "r²SCAN": 2.78, "PBEsol": 2.15}, "principal_values_in_HSE06_MHz": [56.1, 48.7, 46.3], "axis_of_b_in_HSE06": "0.53 -0.60 0.61"}, {"nucleus": "¹¹⁹Sn", "count": 1, "place_Å": "-2.64 -2.48 1.74", "from_the_nearest_atom_with_the_most_spin_Å": 2.24, "neighbours": "6 O at 2.02 to 2.24 Å", "spin_on_each_atom": {"HSE06": -0.006, "DD-PBE0": -0.006, "r²SCAN": -0.007, "PBEsol": -0.005}, "spin_in_its_sphere_in_HSE06": {"s": -0.003, "p": -0.006, "d": -0.003, "f": 0.001}, "isotropic_a_MHz": {"HSE06": 49.6, "DD-PBE0": 50.0, "r²SCAN": 55.8, "PBEsol": 69.8}, "axial_b_MHz": {"HSE06": 2.8, "DD-PBE0": 2.74, "r²SCAN": 2.81, "PBEsol": 2.15}, "principal_values_in_HSE06_MHz": [55.2, 48.0, 45.6], "axis_of_b_in_HSE06": "-0.60 -0.45 0.66"}, {"nucleus": "¹¹⁹Sn", "count": 1, "place_Å": "-0.21 -0.06 -3.05", "from_the_nearest_atom_with_the_most_spin_Å": 3.68, "neighbours": "6 O at 2.06 to 2.09 Å", "spin_on_each_atom": {"HSE06": -0.001, "DD-PBE0": -0.001, "r²SCAN": -0.002, "PBEsol": -0.002}, "spin_in_its_sphere_in_HSE06": {"s": -0.001, "p": -0.001}, "isotropic_a_MHz": {"HSE06": 14.9, "DD-PBE0": 14.6, "r²SCAN": 26.8, "PBEsol": 26.6}, "axial_b_MHz": {"HSE06": -0.27, "DD-PBE0": -0.27, "r²SCAN": -0.25, "PBEsol": -0.2}, "principal_values_in_HSE06_MHz": [15.3, 15.0, 14.3], "axis_of_b_in_HSE06": "-0.38 -0.35 0.86"}, {"nucleus": "¹¹⁹Sn", "count": 2, "place_Å": "-2.55 2.27 -1.49", "from_the_nearest_atom_with_the_most_spin_Å": 3.64, "neighbours": "6 O at 2.06 to 2.11 Å", "spin_on_each_atom": {"HSE06": -0.001, "DD-PBE0": -0.001, "r²SCAN": -0.001, "PBEsol": -0.001}, "spin_in_its_sphere_in_HSE06": {"s": -0.001, "p": -0.001}, "isotropic_a_MHz": {"HSE06": 12.7, "DD-PBE0": 12.5, "r²SCAN": 22.7, "PBEsol": 24.9}, "axial_b_MHz": {"HSE06": 0.3, "DD-PBE0": 0.3, "r²SCAN": 0.38, "PBEsol": 0.3}, "principal_values_in_HSE06_MHz": [13.3, 12.7, 12.1]}, {"nucleus": "¹¹⁹Sn", "count": 1, "place_Å": "2.15 2.32 -1.49", "from_the_nearest_atom_with_the_most_spin_Å": 4.67, "neighbours": "6 O at 2.06 to 2.08 Å", "spin_on_each_atom": {"HSE06": 0.0, "DD-PBE0": 0.0, "r²SCAN": 0.0, "PBEsol": -0.001}, "spin_in_its_sphere_in_HSE06": {"d": 0.001}, "isotropic_a_MHz": {"HSE06": 11.7, "DD-PBE0": 11.3, "r²SCAN": 21.8, "PBEsol": 18.8}, "axial_b_MHz": {"HSE06": -0.65, "DD-PBE0": -0.66, "r²SCAN": -0.56, "PBEsol": -0.47}, "principal_values_in_HSE06_MHz": [12.3, 12.3, 10.4], "axis_of_b_in_HSE06": "-0.52 -0.54 0.67"}], "agreement_between_methods": {"about": "Each is against HSE06. The overlap is 1 − Σ|s − s′|/Σ(|s| + |s′|) over all atoms, and is 1 where their spins are the same. The counts and the mean are over the shells above that have a principal value of 5 MHz or more in HSE06, and the mean is of the changes' sizes, in the principal value whose axis lies nearest to that of HSE06's largest. DD-PBE0 has nearly HSE06's share of exact exchange in this host, so their agreement is little test.", "DD-PBE0": {"overlap_of_the_atoms'_spins": 1.0, "shells_with_the_same_sign_of_a": "8 of 8", "same_strongest_shell": true, "mean_change_in_the_largest_principal_value_percent": 1}, "r²SCAN": {"overlap_of_the_atoms'_spins": 0.87, "shells_with_the_same_sign_of_a": "8 of 8", "same_strongest_shell": true, "mean_change_in_the_largest_principal_value_percent": 36}, "PBEsol": {"overlap_of_the_atoms'_spins": 0.64, "shells_with_the_same_sign_of_a": "8 of 8", "same_strongest_shell": false, "mean_change_in_the_largest_principal_value_percent": 52}}, "host_crystal": {"space_group": "P4_2/mnm", "primitive_cell_Å": ["0.0000 0.0000 3.2007", "4.7596 0.0000 0.0000", "0.0000 4.7596 0.0000"], "supercell_matrix": [[-2, 2, -1], [2, -1, -2], [-2, -2, 1]], "nearest_image_Å": 12.4}, "run_times": ["a rough start in PBEsol or PBEsol+U, an HSE06 relaxation, and the couplings in HSE06 and then in the three other methods, in VASP (120 atoms): 5,328 s on 16 vCPUs (Intel Xeon)."]}